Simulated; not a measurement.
{"material": "amorphous Hf₀.₈Ti₀.₂O₁.₇₁N₀.₁₉ on GaN", "family": "amorphous insulators on GaN and silicon carbide", "design": {"channel": "GaN", "host": "Hf", "guest": "Ti", "share": 0.2, "nitrogen": 0.1}, "what": "one cell of amorphous Hf₀.₈Ti₀.₂O₁.₇₁N₀.₁₉", "formula": "Hf28Ti7N6O61", "method": "Quenched from the melt with the learned potential PET-MAD, which also gave the vibrations, and relaxed with its cell in r²SCAN (our DFT code). The gap with vibrations is from one snapshot, so its difference from the gap at rest is noisy. A gap is at Γ. It passes over one filled level for every 20 anions, and up to as many empty ones that are spread over fewer than ten atoms. The optical permittivity is from r²SCAN in VASP.", "check_against_measurements": {"summary": "Barriers for holes were compared with 18 photoemission values from three groups, mostly of simple oxides on GaN. A change of insulator within one group's values was 0.63 eV off, against 1.03 eV for predicting no change, but among the metal oxides alone it was hardly better than predicting no change. Barriers for electrons failed the same check (1.6 eV off, no better than no change), and oxynitrides, the interface's own dipole and the other properties are unchecked.", "properties": {"barrier for holes": {"bar": "missed, with an error in a change of 0.63 eV, where 0.5 was allowed and predicting no change gives 1.03", "least_change_taken_as_resolved": "0.65 eV"}}, "failed": {"barrier for electrons": "an error in a change of 1.63 eV, against a bar of 0.50 and 1.60 for predicting no change"}}, "known_limit": "Against 12 measured cases on GaN and SiC, ten of this method's conduction edges were within about 0.8 eV, as often high as low. MgO's was about 3 eV too low, and that of an oxide of Al and Ti 1.5 eV too high. So a change in the barrier for electrons between insulators was no better than predicting none.", "caveats": ["By our own rule, a cell is partly crystallised if its cations' strongest Bragg peak is over half a perfect crystal's. Glassy ones have 0.15 to 0.4 of it, and some lie between.", "The hybrid's gaps of these glasses can miss those of real films by about 2 eV either way. Silica's is 9.9 eV against a measured 8.9 (Afanas'ev and Stesmans, 2000), and MgO's barriers on GaN are 2.3 eV for holes and 0.1 for electrons, against a measured 1.2 and 2.8 (Supardan and colleagues, 2019)."], "quench_ps": 13.8, "partly_crystallised": false, "density_g_cm3": 7.71, "optical_permittivity_zz": 4.413, "gap_ev": {"r2scan": 3.608, "hse06": 4.688, "dielectric_dependent_pbe0": 5.241, "dielectric_dependent_pbe0_with_vibrations": 5.065}, "cations": {"Hf": {"anions_around": 6.143, "median_bond_angstrom": 2.096}, "Ti": {"anions_around": 5.143, "median_bond_angstrom": 1.897}}, "largest_force_left_ev_angstrom": 0.022, "structure_from_learned_potential": {"lattice_angstrom": [[11.138, 0.0, 0.0], [0.0, 11.138, 0.0], [0.0, 0.0, 11.138]], "sites_fractional": [["O", 0.5906, 0.0196, 0.1656], ["Hf", 0.7606, 0.0623, 0.7573], ["Hf", 0.4332, 0.0862, 0.4559], ["Hf", 0.6013, 0.5344, 0.9227], ["O", 0.0988, 0.2099, 0.3176], ["O", 0.2558, 0.0608, 0.8608], ["O", 0.6481, 0.9298, 0.6844], ["Hf", 0.9158, 0.9082, 0.3156], ["Hf", 0.7516, 0.1067, 0.1771], ["Ti", 0.7517, 0.679, 0.3539], ["O", 0.4357, 0.5959, 0.4588], ["O", 0.438, 0.9312, 0.9766], ["Hf", 0.849, 0.3006, 0.9656], ["Hf", 0.0647, 0.0631, 0.7767], ["O", 0.887, 0.2867, 0.4702], ["O", 0.604, 0.0763, 0.8608], ["O", 0.0791, 0.1868, 0.9424], ["O", 0.022, 0.9193, 0.4654], ["Hf", 0.077, 0.7308, 0.9488], ["O", 0.2418, 0.3005, 0.8241], ["Hf", 0.4513, 0.4123, 0.4282], ["Hf", 0.9473, 0.2958, 0.2999], ["O", 0.9198, 0.1964, 0.1313], ["O", 0.9149, 0.9719, 0.6915], ["N", 0.4371, 0.8021, 0.7678], ["O", 0.5454, 0.2502, 0.4122], ["O", 0.7825, 0.4432, 0.6592], ["Ti", 0.735, 0.6054, 0.6354], ["O", 0.7493, 0.4891, 0.0382], ["Hf", 0.3521, 0.3209, 0.6742], ["N", 0.0832, 0.933, 0.22], ["O", 0.881, 0.7319, 0.2547], ["Hf", 0.5695, 0.8868, 0.8604], ["N", 0.694, 0.2421, 0.0665], ["O", 0.2814, 0.7174, 0.5946], ["O", 0.696, 0.3508, 0.8624], ["O", 0.7826, 0.5845, 0.4803], ["Hf", 0.6533, 0.3975, 0.1746], ["O", 0.9484, 0.3608, 0.8215], ["O", 0.8999, 0.6905, 0.9838], ["N", 0.8376, 0.7157, 0.7112], ["O", 0.5959, 0.5485, 0.7468], ["Hf", 0.9461, 0.3435, 0.6377], ["O", 0.9673, 0.4648, 0.2727], ["O", 0.102, 0.563, 0.8626], ["O", 0.9731, 0.4207, 0.0419], ["Hf", 0.1572, 0.6074, 0.6817], ["O", 0.649, 0.7162, 0.9164], ["O", 0.7623, 0.9117, 0.8863], ["Hf", 0.417, 0.74, 0.3515], ["O", 0.7485, 0.2822, 0.2858], ["N", 0.7215, 0.2082, 0.6425], ["Ti", 0.6452, 0.3491, 0.6984], ["O", 0.4919, 0.3098, 0.7926], ["O", 0.2423, 0.3898, 0.0456], ["O", 0.7373, 0.5491, 0.2459], ["O", 0.3644, 0.8835, 0.2121], ["O", 0.0533, 0.7353, 0.5876], ["O", 0.3069, 0.3538, 0.4956], ["Hf", 0.6273, 0.8698, 0.5158], ["O", 0.4448, 0.8853, 0.4698], ["O", 0.2534, 0.0208, 0.4517], ["O", 0.0347, 0.9258, 0.9267], ["O", 0.3205, 0.5165, 0.7034], ["O", 0.1735, 0.7523, 0.7999], ["Hf", 0.4396, 0.6497, 0.6561], ["Hf", 0.1991, 0.0726, 0.2881], ["Hf", 0.716, 0.1935, 0.4545], ["Ti", 0.4355, 0.0136, 0.1335], ["O", 0.8614, 0.9689, 0.1386], ["O", 0.6029, 0.7556, 0.343], ["Hf", 0.9053, 0.5702, 0.1433], ["Ti", 0.802, 0.7592, 0.8707], ["O", 0.3794, 0.1125, 0.2759], ["Hf", 0.0196, 0.042, 0.0658], ["O", 0.2326, 0.7728, 0.3717], ["Hf", 0.5581, 0.23, 0.942], ["O", 0.23, 0.8101, 0.0127], ["O", 0.8674, 0.1354, 0.8829], ["Hf", 0.2928, 0.879, 0.8486], ["O", 0.5224, 0.4009, 0.5915], ["O", 0.4864, 0.4409, 0.2463], ["Hf", 0.201, 0.7816, 0.1918], ["N", 0.8035, 0.8308, 0.4616], ["O", 0.3962, 0.1587, 0.6104], ["O", 0.0667, 0.467, 0.6186], ["O", 0.0823, 0.6586, 0.1206], ["O", 0.6025, 0.7035, 0.5887], ["O", 0.203, 0.0932, 0.101], ["Ti", 0.2562, 0.1831, 0.9629], ["O", 0.3382, 0.6415, 0.2086], ["O", 0.4129, 0.1663, 0.0301], ["O", 0.0403, 0.1939, 0.6671], ["Hf", 0.3746, 0.4975, 0.1011], ["Hf", 0.1883, 0.8647, 0.5284], ["Hf", 0.1054, 0.3955, 0.9174], ["O", 0.4407, 0.5944, 0.9706], ["O", 0.179, 0.9505, 0.6907], ["O", 0.6149, 0.0418, 0.459], ["O", 0.8231, 0.0733, 0.3465], ["O", 0.5243, 0.3997, 0.0332], ["Ti", 0.9177, 0.8325, 0.5906]]}, "structure_after_r2scan": {"lattice_angstrom": [[11.192, 0.083, 0.005], [0.083, 10.865, -0.201], [0.005, -0.201, 11.327]], "sites_fractional": [["O", 0.5938, 0.0163, 0.1684], ["Hf", 0.7618, 0.0619, 0.754], ["Hf", 0.4337, 0.087, 0.4574], ["Hf", 0.5982, 0.5359, 0.9214], ["O", 0.0965, 0.2219, 0.3242], ["O", 0.2539, 0.0629, 0.8718], ["O", 0.6522, 0.9251, 0.6832], ["Hf", 0.9198, 0.9097, 0.318], ["Hf", 0.7517, 0.1065, 0.1745], ["Ti", 0.758, 0.6773, 0.3579], ["O", 0.4293, 0.5949, 0.4563], ["O", 0.4433, 0.9309, 0.9769], ["Hf", 0.846, 0.3072, 0.9634], ["Hf", 0.0653, 0.0658, 0.7841], ["O", 0.8809, 0.2916, 0.47], ["O", 0.6034, 0.0774, 0.8549], ["O", 0.0764, 0.1905, 0.9457], ["O", 0.0219, 0.9182, 0.4666], ["Hf", 0.0798, 0.7333, 0.9499], ["O", 0.2335, 0.2965, 0.8112], ["Hf", 0.4467, 0.4066, 0.4277], ["Hf", 0.9417, 0.3004, 0.3021], ["O", 0.9193, 0.2013, 0.1349], ["O", 0.9173, 0.9685, 0.6939], ["N", 0.439, 0.8016, 0.7658], ["O", 0.5451, 0.2461, 0.4113], ["O", 0.779, 0.4405, 0.6616], ["Ti", 0.7342, 0.6031, 0.6328], ["O", 0.7501, 0.4897, 0.0359], ["Hf", 0.3503, 0.3167, 0.6761], ["N", 0.0869, 0.9403, 0.2234], ["O", 0.883, 0.7332, 0.2559], ["Hf", 0.5713, 0.8859, 0.8573], ["N", 0.6944, 0.2392, 0.0622], ["O", 0.2797, 0.7189, 0.5951], ["O", 0.6908, 0.3515, 0.8622], ["O", 0.7862, 0.5785, 0.4796], ["Hf", 0.6524, 0.3994, 0.1739], ["O", 0.9425, 0.3641, 0.8195], ["O", 0.9037, 0.6929, 0.9825], ["N", 0.837, 0.7139, 0.7109], ["O", 0.5941, 0.5493, 0.7487], ["Hf", 0.9429, 0.3416, 0.637], ["O", 0.9651, 0.4686, 0.2669], ["O", 0.1039, 0.5638, 0.8584], ["O", 0.976, 0.4242, 0.0361], ["Hf", 0.1575, 0.609, 0.6816], ["O", 0.6519, 0.7171, 0.9168], ["O", 0.7633, 0.9148, 0.8846], ["Hf", 0.4189, 0.7381, 0.3491], ["O", 0.742, 0.2821, 0.2845], ["N", 0.7181, 0.2058, 0.6403], ["Ti", 0.6388, 0.3498, 0.6993], ["O", 0.4878, 0.3166, 0.7952], ["O", 0.2458, 0.3773, 0.0338], ["O", 0.7391, 0.5495, 0.2425], ["O", 0.3749, 0.8761, 0.209], ["O", 0.055, 0.734, 0.5864], ["O", 0.3098, 0.3341, 0.4934], ["Hf", 0.6267, 0.8673, 0.5166], ["O", 0.4446, 0.885, 0.4696], ["O", 0.2526, 0.0278, 0.4534], ["O", 0.0327, 0.928, 0.9286], ["O", 0.3191, 0.5142, 0.6984], ["O", 0.1732, 0.7566, 0.8019], ["Hf", 0.4387, 0.646, 0.6502], ["Hf", 0.1996, 0.0817, 0.2946], ["Hf", 0.7149, 0.1936, 0.4535], ["Ti", 0.4399, 0.0102, 0.1361], ["O", 0.867, 0.9675, 0.1385], ["O", 0.6055, 0.748, 0.3485], ["Hf", 0.9062, 0.5731, 0.1379], ["Ti", 0.8049, 0.7587, 0.8712], ["O", 0.3789, 0.1124, 0.276], ["Hf", 0.0209, 0.0451, 0.0716], ["O", 0.2368, 0.779, 0.3694], ["Hf", 0.5555, 0.2306, 0.9408], ["O", 0.2307, 0.8146, 0.0152], ["O", 0.8667, 0.1384, 0.8785], ["Hf", 0.2949, 0.8804, 0.8511], ["O", 0.5208, 0.4049, 0.5888], ["O", 0.4841, 0.4346, 0.2468], ["Hf", 0.2049, 0.7818, 0.1907], ["N", 0.8045, 0.8322, 0.4627], ["O", 0.4083, 0.1503, 0.6171], ["O", 0.0662, 0.4626, 0.6222], ["O", 0.0842, 0.6613, 0.1184], ["O", 0.6005, 0.6977, 0.5862], ["O", 0.2006, 0.1037, 0.1085], ["Ti", 0.2553, 0.1896, 0.9801], ["O", 0.3364, 0.6356, 0.2081], ["O", 0.4146, 0.1684, 0.0343], ["O", 0.032, 0.1879, 0.6686], ["Hf", 0.3745, 0.4907, 0.0992], ["Hf", 0.1882, 0.8684, 0.529], ["Hf", 0.1012, 0.3923, 0.9053], ["O", 0.4367, 0.594, 0.9754], ["O", 0.1822, 0.9549, 0.6926], ["O", 0.6163, 0.039, 0.4598], ["O", 0.8226, 0.0738, 0.3443], ["O", 0.527, 0.402, 0.0348], ["Ti", 0.9175, 0.8298, 0.5903]]}, "run_times": ["r²SCAN and HSE06 on the channel's crystal in our DFT code (4 atoms): 11 s on 16 vCPUs (Intel Xeon).", "melt, quench and vibrations of the glass with PET-MAD, 6 runs (102 atoms): 1,681 to 1,885 s each on 4 vCPUs (AMD EPYC).", "r²SCAN relaxation of the glass in our DFT code, 6 runs (102 atoms): 253 to 744 s each on 16 vCPUs (AMD EPYC, Intel Xeon).", "levels of the glass in our DFT code, once with HSE06 and twice with dielectric-dependent PBE0, 6 runs (102 atoms): 489 to 1,122 s each on 16 vCPUs (AMD EPYC, Intel Xeon).", "melt and quench of the insulator on the channel with PET-MAD, 10 runs (281 atoms): 656 to 2,277 s each on 16 vCPUs (AMD EPYC, Intel Xeon).", "r²SCAN relaxation of the stack in our DFT code, 10 runs (371 atoms): 408 to 993 s each on 16 vCPUs (AMD EPYC, Intel Xeon)."]}